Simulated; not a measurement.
{"formula": "Hf3Fe4Al", "space_group": "P4/mmm", "property": "magnetocrystalline anisotropy and orbital moments", "method": {"name": "r²SCAN with spin–orbit coupling, in the projected form, by second variation, summed by tetrahedra", "program": "dft", "known_error": "On 20 ferromagnetic metals in our tests, given their measured structures and orders, it had the measured easy direction for 16 and the anisotropy constant within a factor of two for 10, but another order can reverse its sign. r²SCAN has no unique form for spins that can tilt. On 60 random magnets with small cells, in the DFT code but with smearing, older PAW data and coarser k-meshes, the spin–orbit part in its multicollinear form, which we trust less, differed from the projected form's by a median of 21%, and had the other sign for 6. In the projected form, second variation came within 10% of self-consistent runs for 56 of the 58 of those that had both."}, "notes": ["These values belong to the calculated collinear order, which may well not be the real one, and another order would have others.", "With so heavy an element, second variation can be a third off a self-consistent result.", "The anisotropy is for 0 K, and includes the dipolar energy. We haven't tested the orbital moments against measurements.", "The remaining notes are on the crystal's structure and ground state.", "r²SCAN puts the magnetic metals Cr, Fe and Co too low in energy beside many of their compounds, so one that has been made can seem unstable, most of all where that element is among its competing phases.", "r²SCAN can give a metal moments that are too large, or that the real one lacks, and can choose the wrong order."], "structure": {"cell": {"a": 3.167, "c": 11.936}, "sites": [["Hf", "1a", 0, 0, 0], ["Hf", "2g", 0, 0, 0.2592], ["Fe", "2h", 0.5, 0.5, 0.1312], ["Fe", "2h", 0.5, 0.5, 0.3994], ["Al", "1b", 0, 0, 0.5]], "relaxed_in": "r²SCAN", "starting_structure": "a calculated one from the Alexandria database"}, "values": {"anisotropy_constant_MJ_per_m3": 3.47, "anisotropy_energy_meV_per_magnetic_atom": 0.65, "easy_axis": "c", "direction_is_clear_of_the_k_point_error": true, "orbital_moments_μB": {"spins along c": {"Hf2": -0.016, "Fe1": 0.014, "Fe2": 0.04, "Al": -0.004}, "spins along a": {"Hf2": -0.004, "Fe1": 0.01, "Fe2": 0.048, "Al": -0.005}}}, "ground_state": {"method": "r²SCAN", "program": "dft", "energy_above_hull_meV_per_atom": 168, "magnetic_order": "antiferromagnetic"}, "notes_on_the_results": {"notes": ["In the calculated order, spins are parallel out to 2.40 Å, and opposed in all of the Fe1–Fe1 pairs at 3.13 Å and in none at 3.17 Å. An element's sites are numbered as they come in the structure. The real crystal's pattern can be another.", "Spin–orbit coupling is added to the collinear state by second variation. In r²SCAN the spin moments within atomic spheres are Hf2 ±0.03, Fe1 ±1.22, Fe2 ±2.02, Al ±0.09 μB.", "The easy axis is c. Spins at right angles to it, along a, cost 0.65 meV per magnetic atom more, so K = 3.47 MJ/m³, to within about 0.10 from the k-points and how they are summed.", "In meV per magnetic atom, the energy along a less that along c is made of +0.66 from spin–orbit coupling in second variation with smearing, +0.01 from removing the smearing and −0.02 from the dipolar fields between the atoms (without a sample's shape). Half the change in each element's spin–orbit energy is Hf +0.65, Fe +0.02, Al +0.00. That splits what two elements cause together equally between them, and would add up to the first part if second order were exact.", "Orbital moments are means over a site's atoms, projected on orthogonalised (Löwdin) atomic orbitals, in second variation, and positive where parallel to the atom's spin.", "The dipolar part is summed over the spin density of the run without spin–orbit coupling. It leaves out each atom's field on itself, taking an atom to be all the points that lie nearest to it.", "In its projected form, r²SCAN sees the spin density only along the direction that is being tested, so a tilt of the spins away from that direction has no exchange field.", "The finest k-mesh has 1,296 points. The directions' energies are summed on it by tetrahedra, which have no smearing but converge more slowly with the k-mesh. The density, the spin and orbital moments and the elements' shares have a Gaussian smearing of 0.1 eV. The PAW data and the cutoff, of 561 eV, are the defaults of the DFT code."]}, "run_times": {"this_property": ["r²SCAN single point (16 atoms, 162 k-points, spin-polarised): 28 s on 8 vCPUs (Intel Xeon).", "NumPy and SciPy, dipolar sum over the spin density: 7 s on 8 vCPUs (Intel Xeon).", "r²SCAN single point with force-theorem magnetic anisotropy, continued from the converged state, 2 runs (16 atoms, 162 k-points, spin-polarised): 65 s and 4.6 min (1,296-point k-mesh for the non-self-consistent bands) on 8 vCPUs (Intel Xeon).", "Together these used 50 vCPU-minutes."]}}